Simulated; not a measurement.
{"film": "amorphous In–Zn oxide (In:Zn = 1:2)", "defect": "one added H", "method": "Plane-wave PAW DFT in VASP 6.6.1, with the potentials In_d, Ga_d_GW, Zn, O and H, at 450 eV, in a periodic amorphous cell of about 72 metal atoms, made self-consistent at the one k-point (¼, ¼, ¼). Each run begins with a rough one in PBEsol, which in a charged cell gives a BRMIX warning, as it starts from neutral atoms. Every run is a single point at a structure that r²SCAN relaxed in our DFT code, in a cell that a learned potential had quenched. A defect's structure is a minimum from a search about one site. It needn't be the lowest there, nor its charge the stable one. The cell has one defect for about 100 O, and a uniform background cancels any charge. Its O are matched to the perfect film's by the least movement, which also names any vacant site, and a distance from the defect is from the nearest of that site and its H. r²SCAN and LAK are meta-GGAs, and HSE06 is a screened hybrid. A quadrupole coupling, as NMR sees it, is C_Q = eQV_zz/h, where V_zz is the largest principal value in size of the electric field gradient at the nucleus, with the atoms at rest and no spin. η is that tensor's asymmetry, from 0 to 1, and near 1 the sign of C_Q means little. Q is 2.85783 for ²H, −25.58 for ¹⁷O, 772 for ¹¹⁵In, 107 for ⁷¹Ga and 122 for ⁶⁷Zn, in mb (Pyykkö, Mol. Phys. 116, 1328, 2018), the last good to 8%. The cores are frozen, so their polarisation is left out. The atoms described are any H, any hydroxyl's O, the nearest metal to any H on metal and, where electrons are trapped, the nearby metal or pair of metals whose spheres gain most s electrons in r²SCAN. Beside an H, those must also match the metals that hold the electrons in our DFT code. If that leaves no O or no metal, the most changed one is added, which is that within 4 Å whose 1s level the defect moves most, up or down. In, Ga and Zn count as bonded to O within 2.65, 2.35 and 2.5 Å, and to H within 2.45, 2.2 and 2.25, and H to O within 1.3.", "film's_making": "The film is modelled by 7 cubic, periodic and stoichiometric cells of 156 atoms, with no surface and no hydrogen of their own. A learned potential cooled each from a melt, at 10 K/ps from 1,900 to 700 K, at no pressure. 1 more of this film's cells was dropped for beginning to crystallise. r²SCAN relaxed the cells to zero pressure, though a cube keeps a shear stress of about 1 GPa, and aged them: it put a vacancy (neutral, and +2) or a proton at each O, or a hydride beside each metal atom, relaxed, undid that and relaxed again, and kept any form that was over 0.04 eV lower with no O–O or metal–metal bond. A wider search can still find lower ones. A sputtered or ALD film isn't made so, and its structure may differ.", "known_errors": "Against PySCF's r²SCAN with all electrons in 11 small molecules, the gradients at In, Ga and Zn were on average 10 to 12% too small with the usual potentials, and 2 to 4% with semicore ones, which free the next s and p shells. With either they were about 4% too small at O, and 3% too large at H. In four cells of amorphous InGaZnO₄, semicore potentials raised In's by 10%, Ga's by 9% and Zn's by 4%. No value here is corrected for that. In five defects' cells with the usual potentials, a cutoff of 600 eV or four k-points moved an element's in r²SCAN by under 1% on average. No larger cell was tried, and no second code has repeated a film.", "lab_check": "Against seven measured couplings of Zn, Ga and O in crystalline oxides and hydroxides, r²SCAN's median miss was 20%, which misses our bar of 15%, LAK's 20% and HSE06's 18%. r²SCAN's were 20 to 26% too small at three Ga, 43% at the one Zn, and up to 17% too large at three O. With semicore potentials, which we tried afterwards, its median miss was 18%. We found none at In or H, or in a film.", "series": "Quadrupole couplings: added H atoms in amorphous In–Zn oxide (In:Zn = 1:2)", "cell": {"name": "cell 5, site 74", "atoms_with_no_defect": "In24 Zn48 O84", "side_Å": 12.48, "film's_density_g/cm³": 6.17}, "charge": "+1", "hydrogen_is": "a hydroxyl", "atoms_within_4_Å_of_the_defect_or_described_below,_by_their_numbers_in_this_cell,_xyz_in_Å": "H 156: 0.00 0.00 0.00; O 139: -0.78 -0.61 -0.19; O 122: 0.99 1.22 0.50; Zn 35: -1.86 0.39 1.19; Zn 24: 1.52 1.44 -1.43; In 4: 1.66 -0.10 1.96; In 15: -0.71 -0.84 -2.33; O 81: 1.70 -1.88 0.60; O 115: -0.53 -0.33 2.61; O 151: 1.39 -0.19 -2.38; In 17: -0.31 -2.75 0.36; O 112: -1.96 2.19 0.29; In 20: -0.01 3.04 0.79; O 89: 0.23 -2.71 -1.74; Zn 43: -1.48 2.49 -1.63; O 98: 0.39 3.01 -1.51; In 19: 2.30 -2.01 -1.53; O 80: -1.69 1.00 -2.84; O 134: -3.63 -0.21 0.61; O 150: -2.24 -2.69 1.45; O 96: -2.54 -1.99 -2.23; Zn 65: -1.27 -2.08 3.09", "nuclei": [{"nucleus": "²H of atom 156", "is": "a hydroxyl's H", "neighbours_(and_how_many_O_each_metal_has)": "nearest O at 1.003 and 1.65 Å; its O has Zn at 2.02 Å (4 O), In at 2.15 Å (6 O), In at 2.26 Å (6 O)", "C_Q_MHz": {"r²SCAN": 0.185, "LAK": 0.182, "HSE06": 0.186}, "η": {"r²SCAN": 0.06, "LAK": 0.07, "HSE06": 0.06}}, {"nucleus": "¹⁷O of atom 139", "is": "a hydroxyl's O", "neighbours_(and_how_many_O_each_metal_has)": "Zn at 2.02 Å (4 O), In at 2.15 Å (6 O), In at 2.26 Å (6 O); H at 1.003 Å", "from_the_defect_Å": 1.0, "in_the_perfect_film": "Zn at 1.89 Å (4 O), In at 2.06 Å (6 O), In at 2.09 Å (6 O)", "moved_from_there_Å": 0.13, "in_the_perfect_film_in_r²SCAN": {"C_Q_MHz": 4.61, "η": 0.19}, "C_Q_MHz": {"r²SCAN": -4.2, "LAK": -4.58, "HSE06": -4.17}, "η": {"r²SCAN": 0.4, "LAK": 0.32, "HSE06": 0.42}}, {"nucleus": "⁶⁷Zn of atom 35", "is": "the most changed metal within 4 Å", "neighbours": "O at 1.96, 2.02, 2.02 and 2.07 Å; nearest metal Zn at 3.17 Å", "from_the_defect_Å": 2.24, "in_the_perfect_film": "O at 1.89, 2.01, 2.01 and 2.12 Å; nearest metal Zn at 3.20 Å", "moved_from_there_Å": 0.2, "in_the_perfect_film_in_r²SCAN": {"C_Q_MHz": -14.3, "η": 0.47}, "C_Q_MHz": {"r²SCAN": -13.8, "LAK": -14.1, "HSE06": -14.5}, "η": {"r²SCAN": 0.84, "LAK": 0.88, "HSE06": 0.84}}], "other_atoms_within_4_Å": {"columns": "the atom (and its neighbours), its distance from the defect in Å, C_Q in MHz in the perfect film in r²SCAN, the same here in r²SCAN, LAK and HSE06, and η here in r²SCAN", "rows": ["O 122 (In2Zn) 1.65 4.26 3.63 3.36 3.85 0.42", "Zn 24 (4 O) 2.53 -21.9 -20.2 -20.5 -21.2 0.42", "In 4 (6 O) 2.57 -95 -102 -101 -107 0.33", "In 15 (6 O) 2.58 -158 -65 -64 -68 0.80", "O 81 (In4) 2.61 1.88 1.41 1.34 1.48 0.29", "O 115 (InZn3) 2.68 3.79 3.83 3.70 3.94 0.56", "O 151 (In3Zn) 2.76 1.29 1.08 0.97 1.09 0.36", "In 17 (6 O) 2.79 -224 163 161 171 0.96", "O 112 (InZn3) 2.95 2.03 2.29 2.23 2.27 0.56", "In 20 (6 O) 3.15 165 128 126 132 0.45", "O 89 (In3Zn) 3.23 -2.42 -2.06 -1.96 -2.09 0.60", "Zn 43 (4 O) 3.33 -8.9 -8.5 -8.6 -8.8 0.67", "O 98 (InZn3) 3.39 1.67 1.85 1.71 1.94 0.60", "In 19 (6 O) 3.41 111 133 131 140 0.96", "O 80 (In2Zn2) 3.45 2.69 2.78 2.59 2.95 0.69", "O 134 (InZn3) 3.69 2.11 2.15 2.09 2.13 0.73", "O 150 (In2Zn2) 3.79 3.24 3.14 2.95 3.31 0.69", "O 96 (In2Zn2) 3.92 -2.01 2.03 1.92 2.17 0.86", "Zn 65 (4 O) 3.94 13.3 13.9 14.3 14.4 0.76"]}, "run_times": ["r²SCAN ground state, with core levels and field gradients, in VASP, 2 runs (156 to 157 atoms): 548 to 573 s each on 16 vCPUs (AMD EPYC).", "LAK ground state, with core levels and field gradients, in VASP (157 atoms): 550 s on 16 vCPUs (Intel Xeon).", "HSE06 ground state, with core levels and field gradients, in VASP (157 atoms): 2,782 s on 16 vCPUs (AMD EPYC)."]}